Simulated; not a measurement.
{"formula": "Mg2RhAl6", "space_group": "P-3m1", "property": "relaxed structure and formation energy", "method": {"name": "r²SCAN", "program": "dft", "known_error": "On alloys and other crystals with few anions or none in our tests, it missed measured formation enthalpies by 0.05 eV per atom and volumes by 1.5% on average. Its competing phases and elements may have used any of our builds. Put on one zero, their energies agreed within 0.13 meV per atom in nine of ten, but about one magnetic run in fifty ended in another state."}, "notes": ["A learned potential took the relaxation's first steps, and DFT finished it. No distortion of lower symmetry was looked for, except any that an order of spins or orbitals brings, so the crystal may be unstable against one.", "The hull is built from a list of measured and predicted phases of these elements, in the same method. Most of those were relaxed by a learned potential and then loosely by DFT, which in a few left the potential's cell as it was.", "In our tests the cohesive energies of 22 transition metals missed by 0.4 eV per atom on average, and a compound carries its elements' errors in proportion.", "The states at the Fermi level are averaged over about 0.1 eV.", "The formation energy is relative to hcp Mg, fcc Rh and fcc Al.", "Our list of phases has no other structure of this formula, so none was compared."], "structure": {"cell": {"a": 5.379, "c": 6.275}, "sites": [["Mg", "2d", "1/3", "2/3", 0.0807], ["Rh", "1a", 0, 0, 0], ["Al", "6i", 0.1669, 0.8331, 0.6758]], "relaxed_in": "r²SCAN", "before_relaxation": {"source": "a calculated one from the Alexandria database", "space_group": "P-3m1", "cell": {"a": 5.395, "c": 6.368}, "sites": [["Mg", "2d", "1/3", "2/3", 0.0796], ["Rh", "1a", 0, 0, 0], ["Al", "6i", 0.1672, 0.8328, 0.6771]]}}, "values": {"formation_energy_eV_per_atom": -0.243, "energy_above_hull_meV_per_atom": 80, "cohesive_energy_eV_per_atom": 3.62, "band_gap_eV": 0.0, "states_at_fermi_level_per_eV_per_atom": 0.32, "unenhanced_sommerfeld_coefficient_mJ_per_K2_per_mol_of_atoms": 0.75, "density_g_per_cm3": 3.31, "volume_Å3_per_atom": 17.47, "magnetic_order": "none", "dimensions_of_bonding": 3, "is_polar": false, "nearest_neighbours_Å": {"Rh–Al": 2.56, "Mg–Al": 2.98}, "neighbours": {"Mg": "9 Al (3 at 2.98 and 6 at 3.09 Å), 3 Rh at 3.15 Å and 3 Mg at 3.27 Å", "Rh": "6 Al at 2.56 Å and 6 Mg at 3.15 Å [icosahedron]", "Al": "1 Rh at 2.56 Å, 6 Al (4 at 2.69 and 2 at 2.70 Å) and 3 Mg (1 at 2.98 and 2 at 3.09 Å)"}, "lowest_mixture_of_other_formulas": [{"formula": "Rh2Al9", "space_group": "P2_1/c", "share_of_atoms": 0.611, "formation_energy_eV_per_atom": -0.517, "structure_is_from": "the Materials Project"}, {"formula": "Mg3Al2", "space_group": "P4_132", "share_of_atoms": 0.347, "formation_energy_eV_per_atom": -0.018, "structure_is_from": "OQMD"}, {"formula": "MgAl2", "space_group": "P6_3/mmc", "share_of_atoms": 0.042, "formation_energy_eV_per_atom": -0.012, "structure_is_from": "the Materials Project"}], "energy_above_that_mixture_meV_per_atom": 80}, "notes_on_the_results": {"notes": ["No lower state came from starting with parallel or opposed spins."]}, "run_times": {"relaxation_and_ground_state": ["The learned potential PET-MAD, first guess at the structure, which DFT may not use (9 atoms): 12 s on 4 vCPUs (AMD EPYC).", "r²SCAN single point, 5 runs (9 atoms): from 10 s (288 k-points, light settings) to 16 s (648 k-points) on 4 vCPUs, summing to 64 s.", "r²SCAN single point, 3 runs (18 atoms, 144 k-points, spin-polarised, light settings): 7 to 10 s each on 16 vCPUs (AMD EPYC), summing to 27 s.", "r²SCAN relaxation, 2 runs (9 atoms): 8 s (288 k-points, 5 steps) and 9 s (648 k-points, 4 steps) on 16 vCPUs (AMD EPYC).", "r²SCAN single point with band energies (9 atoms, 448 k-points, bands at 189 k-points): 6 s on 16 vCPUs (AMD EPYC).", "Together these used 18 vCPU-minutes."]}}